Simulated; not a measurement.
{"formula": "RaSrMgSb2", "space_group": "Cmc2_1", "property": "relaxed structure and formation energy", "method": {"name": "r²SCAN+rVV10", "program": "dft", "known_error": "On compounds with a large volume per atom in our tests, it missed measured formation enthalpies by 0.06 eV per atom and volumes by 1.7% on average."}, "notes": ["A learned potential took the relaxation's first steps, and DFT finished it. No distortion of lower symmetry was looked for, except any that an order of spins or orbitals brings, so the crystal may be unstable against one.", "The values with spin–orbit coupling rest on a further run, with no atom moved. All the others leave it out.", "The hull is built from a list of measured and predicted phases of these elements, in the same method. Most of those were relaxed by a learned potential and then loosely by DFT, which in a few left the potential's cell as it was.", "A label such as Sb1 counts that element's sites, in the structure's order.", "The formation energy is relative to bcc Ra, fcc Sr (ferromagnetic in r²SCAN+rVV10, unlike the real metal; the moments lower that metal by about 8 meV per Sr atom), hcp Mg and rhombohedral Sb.", "Our list of phases has no other structure of this formula, so none was compared.", "Nearly all the compounds of Ra from which the hull is built are copies of like elements' compounds, so a missing competing phase is likelier than usual.", "Radium has no stable isotope, so this crystal is radioactive.", "Without spin–orbit coupling, a narrow gap in r²SCAN+rVV10 of a compound of Sb, Te, Hg or Tl can be too wide as well as too narrow.", "With spin–orbit coupling a gap in r²SCAN+rVV10 is usually too narrow, so it needn't be nearer the real one than the gap without."], "values": {"formation_energy_eV_per_atom": -1.124, "energy_above_hull_meV_per_atom": 0, "cohesive_energy_eV_per_atom": 3.33, "band_gap_eV": 0.83, "gap_is_direct": false, "least_direct_gap_eV": 1.01, "density_g_per_cm3": 5.3, "volume_Å3_per_atom": 36.44, "magnetic_order": "none", "formation_energy_with_spin_orbit_eV_per_atom": -1.125, "band_gap_with_spin_orbit_eV": 0.7, "least_direct_gap_with_spin_orbit_eV": 0.95, "dimensions_of_bonding": 3, "is_polar": true, "nearest_neighbours_Å": {"Mg–Sb": 2.88, "Sr–Sb": 3.29, "Ra–Sb": 3.61}, "neighbours": {"Ra": "6 Sb (2 at 3.61, 3 at 3.66 and 1 at 4.28 Å), 1 Sr at 4.08 Å and 1 Mg at 4.10 Å", "Sr": "5 Sb (1 at 3.29, 2 at 3.34 and 2 at 3.38 Å), 4 Mg (2 at 3.51 and 2 at 3.84 Å), 2 Sr at 4.00 Å and 1 Ra at 4.08 Å [1 more Sb at 4.02 Å]", "Mg": "4 Sb (2 at 2.88, 1 at 2.98 and 1 at 3.01 Å), 4 Sr (2 at 3.51 and 2 at 3.84 Å) and 1 Ra at 4.10 Å", "Sb1": "2 Mg at 2.88 Å (117° apart), 1 Sr at 3.29 Å and 4 Ra (2 at 3.61, 1 at 3.66 and 1 at 4.28 Å) [1 more Sr at 4.02 Å]", "Sb2": "2 Mg at 2.98 and 3.01 Å (121° apart), 4 Sr (2 at 3.34 and 2 at 3.38 Å) and 2 Ra at 3.66 Å"}, "lowest_mixture_of_other_formulas": [{"formula": "Ra2MgSb2", "space_group": "Ibam", "share_of_atoms": 0.5, "formation_energy_eV_per_atom": -1.07, "structure_is_by_analogy": true}, {"formula": "Sr2MgSb2", "space_group": "Cmc2_1", "share_of_atoms": 0.5, "formation_energy_eV_per_atom": -1.123, "structure_is_from": "OQMD"}], "energy_above_that_mixture_meV_per_atom": -28}, "structure": {"cell": {"a": 4.902, "b": 19.067, "c": 7.797}, "sites": [["Ra", "4a", 0, 0.2006, 0], ["Sr", "4a", 0, 0.0229, 0.2905], ["Mg", "4a", 0, 0.4087, 0.1302], ["Sb", "4a", 0, 0.1616, 0.5407], ["Sb", "4a", 0, 0.4421, 0.504]], "relaxed_in": "r²SCAN+rVV10", "before_relaxation": {"source": "a guess, made by putting other elements into another crystal's structure, with its cell estimated from like compounds, by learned potentials and a fit to DFT's volumes", "space_group": "Cmc2_1", "cell": {"a": 4.965, "b": 19.215, "c": 7.931}, "sites": [["Ra", "4a", 0, 0.2015, 0], ["Sr", "4a", 0, 0.0223, 0.2874], ["Mg", "4a", 0, 0.4111, 0.1306], ["Sb", "4a", 0, 0.1564, 0.5507], ["Sb", "4a", 0, 0.4436, 0.4999]]}}, "notes_on_the_results": {"notes": ["The relaxed crystal is itself among the listed phases, one built by analogy with a form of BaSrMgSb₂.", "No moments survive from a start with parallel spins.", "The band gap is indirect, from Γ to the zone-boundary point k = (0, 1, 0). The least direct gap lies at the zone-boundary point k = (0, 1, 0). Here k is in the reciprocal axes of the conventional cell."]}, "run_times": {"relaxation_and_ground_state": ["The learned potential PET-MAD, first guess at the structure, which DFT may not use (10 atoms): 9 s on 4 vCPUs (AMD EPYC).", "r²SCAN+rVV10 single point, 2 runs (10 atoms, 36 k-points): 45 s and 1.9 min (spin-polarised) on 4 vCPUs (Intel Xeon).", "r²SCAN+rVV10 relaxation, 2 runs (10 atoms): 18 s (135 k-points, 2 steps) and 1.7 min (48 k-points, 8 steps) on 16 vCPUs.", "r²SCAN+rVV10 single point with band energies (10 atoms, 60 k-points, bands at 103 k-points): 53 s on 16 vCPUs (Intel Xeon).", "r²SCAN+rVV10 single point with band energies (10 atoms, 60 k-points, bands at 22 k-points): 83 s on 4 vCPUs (Intel Xeon).", "r²SCAN+rVV10+SOC single point with band energies, 2 runs (10 atoms, 36 k-points): 95 s (bands at 12 k-points) and 7.9 min (with a search for the band edges over many further k-points) on 16 vCPUs (Intel Xeon).", "Together these used 3.6 vCPU-hours."]}}